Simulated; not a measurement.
{"formula": "MnAu5Sb", "space_group": "P4/mmm", "property": "orbital make-up of the electronic states", "method": {"name": "r²SCAN, with Löwdin's projections of the states", "program": "our DFT code", "known_error": "In our tests on 61 crystals, our DFT code and VASP agreed within 0.05 eV on a centre and 1 point on a share nine times in ten, but another choice of orbitals often changes a share by 10 to 60% of itself, and typically moves a centre by 0.1 eV, or by 0.3 for an early metal's d and 0.7 for a metal's p."}, "notes": ["Our DFT code projects the states on free atoms' orbitals, made orthogonal by Löwdin's method, and our own script averages over energy, so counts and shares are approximate.", "A shell's centre is the mean energy of the middle 80% of its filled states, over all its element's atoms, and its marks are the means around their 10% and 90% points. Its count includes its share of the bonds, so a formally empty shell has one too.", "Energies are from the Fermi level, and states are counted down to −12 eV, or −17 for Sb 5s and Sb 5p. A shell may have gaps between its marks, so its centre is a mean and needn't be a level. Weight in a distant band can pull a mark far out, and the centre too.", "Densities of states are of both spins, and are converged to about 5%, except beside narrow peaks and in dips. Those at the Fermi level are averaged over about 0.1 eV, so beside a steep edge they take in its tail.", "These states are calculated without spin–orbit coupling, which would split Au 5d and Sb 5p.", "The remaining notes are on the crystal's structure and ground state.", "r²SCAN can give a metal moments that are too large, or that the real one lacks, and can choose the wrong order."], "caution": "Some of these results are doubtful; see the notes after them.", "structure": {"cell": {"a": 4.092, "c": 8.156}, "sites": [["Mn", "1a", 0, 0, 0], ["Au", "1c", 0.5, 0.5, 0], ["Au", "4i", 0, 0.5, 0.2485], ["Sb", "1d", 0.5, 0.5, 0.5]], "relaxed_in": "r²SCAN", "starting_structure": "a calculated one from the Alexandria database"}, "values": {"filled_shells": {"Mn 3d": {"electrons_per_atom": 5.4, "centre_eV": -3.71, "lower_mark_eV": -5.7, "upper_mark_eV": -2.3}, "Au 5d": {"electrons_per_atom": 9.7, "centre_eV": -4.68, "lower_mark_eV": -6.4, "upper_mark_eV": -2.8}, "Sb 5s": {"electrons_per_atom": 1.9, "centre_eV": -9.35, "lower_mark_eV": -11.2, "upper_mark_eV": -2.2}, "Sb 5p": {"electrons_per_atom": 3.5, "centre_eV": -3.7, "lower_mark_eV": -7.0, "upper_mark_eV": -0.5}}, "states_at_the_fermi_level_per_eV_per_atom": 0.4, "mean_states_per_eV_per_atom_in_ranges_from_the_fermi_level": {"−1.5 to 0 eV": 0.37, "−0.3 to 0 eV": 0.42, "0 to 0.3 eV": 0.38, "0 to 1.5 eV": 0.44}, "shares_at_the_fermi_level_percent": {"Sb 5p": 24, "Au 5d": 19, "Mn 3d": 11, "Sb 5s": 2, "the rest": 44}, "states_at_the_fermi_level_per_eV_per_atom_of_its_element": {"Mn 3d": 0.3, "Au 5d": 0.11, "Sb 5s": 0.056, "Sb 5p": 0.68}}, "ground_state": {"method": "r²SCAN", "program": "our DFT code", "energy_above_hull_meV_per_atom": 84, "magnetic_order": "antiferromagnetic"}, "notes_on_the_results": {"notes": ["Within 1.5 eV of the Fermi level the density of states, per eV and atom and averaged over about 0.1 eV, is highest (0.62) at +1.40 eV. Within 1.5 eV of the Fermi level it is lowest (0.31) at −1.45 eV.", "The rest of the states lies in shells that aren't named, such as most elements' outer s, or in no orbital, as between the atoms. At the Fermi level it is so large that the named shells are a poor description. Most metals' empty p shells aren't projected on, so their neighbours' counts and shares take in part of that weight.", "The remaining notes are on the crystal's structure and ground state.", "In its magnetic order, a distortion strains the crystal by up to 0.2%, which is averaged out in the structure that is given."]}, "run_times": {"this_property": ["Our DFT code, r²SCAN single point with density of states (14 atoms, 225 k-points, 1,024-point k-mesh for the density of states, spin-polarised): 80 s on 16 vCPUs (AMD EPYC)."]}}